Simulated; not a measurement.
{"formula": "Na4Ga3Ge3O12(BH4)", "space_group": "P-43n", "property": "effective masses", "method": {"name": "r²SCAN without spin–orbit coupling or phonons, as the bare bands' conductivity masses, averaged over each edge's carriers at 300 K", "program": "The DFT code and BoltzTraP2 26.3.1", "known_error": "We have no test on bands as narrow as its holes', whose masses depend strongly on the functional, and whose real carriers often hop as small polarons, while in our tests the electrons' masses of 12 semiconductors were 8% off HSE06's."}, "notes": ["The distance to the next band is the least at one k-point, among the states within 0.1 eV of the edge.", "The remaining notes are on the crystal's structure and ground state.", "The gap in r²SCAN is typically 20 to 30% too narrow, by our tests."], "caution": "Some of these results are doubtful; see the notes after them.", "values": {"electron_mass_mₑ": 0.48, "electron_density_of_states_mass_mₑ": 0.48, "effective_density_of_conduction_states_at_300_K_per_cm3": 8.2e+18, "conduction_bottom_at": "Γ", "distance_to_the_next_conduction_band_eV": 1.67, "hole_mass_mₑ": 23, "hole_density_of_states_mass_mₑ": 27, "effective_density_of_valence_states_at_300_K_per_cm3": 3.5e+21, "valence_top_at": "Γ", "distance_to_the_next_valence_band_eV": 0.0}, "structure": {"cell": {"a": 9.098}, "sites": [["Na", "8e", 0.1676, 0.1676, 0.1676], ["Ga", "6c", 0.25, 0.5, 0], ["Ge", "6d", 0.25, 0, 0.5], ["H", "8e", 0.4224, 0.4224, 0.4224], ["B", "2a", 0, 0, 0], ["O", "24i", 0.0836, 0.362, 0.6452]], "relaxed_in": "r²SCAN", "starting_structure": "a calculated one from the Materials Project"}, "ground_state": {"method": "r²SCAN", "program": "dft", "energy_above_hull_meV_per_atom": 78, "magnetic_order": "none"}, "notes_on_the_results": {"notes": ["Three bands meet at the valence top, to within 5 meV.", "A check of the slopes at some points suggests that the interpolation makes the holes about 7% too light."]}, "run_times": {"this_property": ["r²SCAN single point with band energies, 5 runs (54 atoms, 3×3×3 k-mesh): from 14 s (bands at 10 k-points) to 4.6 min (bands at 320 k-points) on 16 vCPUs (AMD EPYC), summing to 11 min.", "BoltzTraP2, band interpolation and Boltzmann transport (54 atoms, 21 bands, 59 irreducible k-points): 5 s on 4 vCPUs (AMD EPYC).", "Together these used 2.8 vCPU-hours."]}}